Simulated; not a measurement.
{"formula": "CaGe2P2", "space_group": "R-3m", "property": "relaxed structure and formation energy", "method": {"name": "r²SCAN+rVV10", "program": "dft", "known_error": "On layered crystals in our tests, it missed measured formation enthalpies by 0.08 eV per atom and volumes by 1.9% on average. Its competing phases and elements may have used any of our builds. Put on one zero, their energies agreed within 0.13 meV per atom in nine of ten, but about one magnetic run in fifty ended in another state."}, "notes": ["A learned potential took the relaxation's first steps, and DFT finished it. No distortion of lower symmetry was looked for, except any that an order of spins or orbitals brings, so the crystal may be unstable against one.", "The hull is built from a list of measured and predicted phases of these elements, in the same method. Most of those were relaxed by a learned potential and then loosely by DFT, which in a few left the potential's cell as it was.", "The states at the Fermi level are averaged over about 0.1 eV.", "The formation energy is relative to fcc Ca, diamond Ge and black P (measured enthalpies usually start from red P or else from white P, which lies higher)."], "structure": {"cell": {"a": 3.81, "c": 24.369}, "sites": [["Ca", "3a", 0, 0, 0], ["Ge", "6c", 0, 0, 0.2081], ["P", "6c", 0, 0, 0.4106]], "relaxed_in": "r²SCAN+rVV10", "before_relaxation": {"source": "a calculated one from the Alexandria database", "space_group": "R-3m", "cell": {"a": 3.845, "c": 24.74}, "sites": [["Ca", "3a", 0, 0, 0], ["Ge", "6c", 0, 0, 0.2089], ["P", "6c", 0, 0, 0.4097]]}}, "values": {"formation_energy_eV_per_atom": -0.501, "energy_above_hull_meV_per_atom": 87, "cohesive_energy_eV_per_atom": 3.99, "band_gap_eV": 0.0, "states_at_fermi_level_per_eV_per_atom": 0.07, "unenhanced_sommerfeld_coefficient_mJ_per_K2_per_mol_of_atoms": 0.16, "density_g_per_cm3": 4.02, "volume_Å3_per_atom": 20.43, "magnetic_order": "none", "dimensions_of_bonding": 2, "is_polar": false, "nearest_neighbours_Å": {"Ge–P": 2.49, "Ca–P": 2.9}, "neighbours": {"Ca": "6 P at 2.90 Å [CaP₆ octahedron, angles 82 to 98°]", "Ge": "3 P at 2.49 Å and 3 Ge at 2.99 Å", "P": "3 Ge at 2.49 Å and 3 Ca at 2.90 Å"}, "shortest_distances_of_other_pairs_Å": {"Ca–Ge": 3.76, "Ca–Ca": 3.81}, "lowest_mixture_of_other_formulas": [{"formula": "Ca3Ge2P4", "space_group": "P2_1/c", "share_of_atoms": 0.36, "formation_energy_eV_per_atom": -0.952, "structure_is_from": "the Materials Project"}, {"formula": "CaP3", "space_group": "P-1", "share_of_atoms": 0.32, "formation_energy_eV_per_atom": -0.766, "structure_is_from": "the Materials Project"}, {"formula": "Ge", "share_of_atoms": 0.32}], "energy_above_that_mixture_meV_per_atom": 87}, "notes_on_the_results": {"notes": ["Through its 6 P, Ca shares edges with 6 Ca and 6 Ge, and corners with 6 Ge. Through its 3 P, Ge shares edges with 3 Ca, and corners with 3 Ca and 6 Ge (Ge–P–Ge 100°).", "The strongest bonds, judged by their lengths, form layers, and the shortest contact between those is Ge–Ge at 2.99 Å.", "Another structure of this formula, one built by analogy with a form of BaGe₂P₂, in space group P4_2mc, lies 9 meV per atom above the crystal.", "No moments survive from a start with parallel spins.", "It has no gap, as the valence and conduction bands overlap, by at least 0.36 eV."]}, "run_times": {"relaxation_and_ground_state": ["The learned potential PET-MAD, first guess at the structure, which DFT may not use (5 atoms): 15 s on 4 vCPUs (AMD EPYC).", "r²SCAN+rVV10 single point, 3 runs (5 atoms): from 5 s (432 k-points, light settings) to 15 s (432 k-points, spin-polarised, light settings) on 4 vCPUs (Intel Xeon), summing to 30 s.", "r²SCAN+rVV10 relaxation (5 atoms, 432 k-points, 7 steps): 26 s on 4 vCPUs (Intel Xeon).", "r²SCAN+rVV10 relaxation (5 atoms, 968 k-points, 5 steps): 6 s on 16 vCPUs (AMD EPYC).", "r²SCAN+rVV10 single point with band energies, 2 runs (5 atoms, 400 k-points): 3 s (bands at 276 k-points) and 8 s (bands at 969 k-points) on 16 vCPUs (AMD EPYC).", "r²SCAN+rVV10 single point with band energies, 2 runs (5 atoms, 400 k-points): 6 s (bands at 12 k-points) and 9 s (bands at 15 k-points) on 4 vCPUs.", "Together these used 10 vCPU-minutes."]}}